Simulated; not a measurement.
{"formula": "Cu3Zn2Al8", "space_group": "Cmmm", "property": "relaxed structure and formation energy", "method": {"name": "r²SCAN", "program": "dft", "known_error": "On alloys and other crystals with few anions or none in our tests, it missed measured formation enthalpies by 0.05 eV per atom and volumes by 1.5% on average. Its competing phases and elements may have used any of our builds. Put on one zero, their energies agreed within 0.13 meV per atom in nine of ten, but about one magnetic run in fifty ended in another state."}, "notes": ["A learned potential took the relaxation's first steps, and DFT finished it. No distortion of lower symmetry was looked for, except any that an order of spins or orbitals brings, so the crystal may be unstable against one.", "The hull is built from a list of measured and predicted phases of these elements, in the same method. Most of those were relaxed by a learned potential and then loosely by DFT, which in a few left the potential's cell as it was.", "In our tests the cohesive energies of 22 transition metals missed by 0.4 eV per atom on average, and a compound carries its elements' errors in proportion.", "The states at the Fermi level are averaged over about 0.1 eV.", "A label such as Cu1 counts that element's sites, in the structure's order.", "The formation energy is relative to fcc Cu, hcp Zn and fcc Al.", "Our list of phases has no other structure of this formula, so none was compared."], "structure": {"cell": {"a": 8.24, "b": 11.956, "c": 4.118}, "sites": [["Cu", "2a", 0, 0, 0], ["Cu", "4h", 0.2469, 0, 0.5], ["Zn", "4i", 0, 0.254, 0], ["Al", "4j", 0, 0.1293, 0.5], ["Al", "4j", 0, 0.3823, 0.5], ["Al", "8p", 0.2457, 0.3767, 0]], "relaxed_in": "r²SCAN", "before_relaxation": {"source": "a calculated one from the Alexandria database", "space_group": "Cmmm", "cell": {"a": 8.439, "b": 11.678, "c": 4.261}, "sites": [["Cu", "2a", 0, 0, 0], ["Cu", "4h", 0.2551, 0, 0.5], ["Zn", "4i", 0, 0.2459, 0], ["Al", "4j", 0, 0.1255, 0.5], ["Al", "4j", 0, 0.375, 0.5], ["Al", "8p", 0.2379, 0.3782, 0]]}}, "values": {"formation_energy_eV_per_atom": -0.065, "energy_above_hull_meV_per_atom": 82, "cohesive_energy_eV_per_atom": 3.4, "band_gap_eV": 0.0, "states_at_fermi_level_per_eV_per_atom": 0.27, "unenhanced_sommerfeld_coefficient_mJ_per_K2_per_mol_of_atoms": 0.64, "density_g_per_cm3": 4.4, "volume_Å3_per_atom": 15.6, "magnetic_order": "none", "dimensions_of_bonding": 3, "is_polar": false, "nearest_neighbours_Å": {"Zn–Al": 2.5, "Cu–Al": 2.52}, "neighbours": {"Cu1": "8 Al (4 at 2.56 and 4 at 2.58 Å), 4 Cu at 2.89 Å and 2 Zn at 3.04 Å", "Cu2": "8 Al (2 at 2.52, 4 at 2.53 and 2 at 2.56 Å) and 2 Cu at 2.89 Å", "Zn": "8 Al at 2.50 to 2.61 Å and 1 Cu at 3.04 Å", "Al1": "2 Zn at 2.54 Å, 4 Cu (2 at 2.56 and 2 at 2.58 Å) and 6 Al (4 at 2.94, 1 at 3.02 and 1 at 3.09 Å)", "Al2": "2 Cu at 2.52 Å, 2 Zn at 2.57 Å and 6 Al (1 at 2.81, 4 at 2.89 and 1 at 3.02 Å)", "Al3": "2 Zn at 2.50 and 2.61 Å, 3 Cu (2 at 2.53 and 1 at 2.56 Å) and 6 Al at 2.89 to 3.03 Å"}, "lowest_mixture_of_other_formulas": [{"formula": "CuAl2", "space_group": "Fm-3m", "share_of_atoms": 0.692, "formation_energy_eV_per_atom": -0.211, "structure_is_from": "the Materials Project"}, {"formula": "Al", "share_of_atoms": 0.154}, {"formula": "Zn", "share_of_atoms": 0.154}], "energy_above_that_mixture_meV_per_atom": 82}, "notes_on_the_results": {"notes": ["No lower state came from starting with parallel spins."]}, "run_times": {"relaxation_and_ground_state": ["The learned potential PET-MAD, first guess at the structure, which DFT may not use (13 atoms): 16 s on 4 vCPUs (AMD EPYC).", "r²SCAN single point, 4 runs (13 atoms): from 8 s (144 k-points, light settings) to 18 s (144 k-points, spin-polarised, light settings) on 4 vCPUs, summing to 52 s.", "r²SCAN single point (13 atoms, 432 k-points): 7 s on 16 vCPUs (AMD EPYC).", "r²SCAN relaxation, 2 runs (13 atoms, 6 steps): 13 s (225 k-points) and 18 s (432 k-points) on 16 vCPUs (AMD EPYC).", "r²SCAN single point with band energies (13 atoms, 240 k-points, bands at 185 k-points): 10 s on 16 vCPUs (AMD EPYC).", "Together these used 17 vCPU-minutes."]}}